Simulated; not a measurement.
{"formula": "PdCuAg14", "space_group": "Amm2", "property": "electric field gradients and quadrupole couplings", "method": {"name": "r²SCAN", "program": "our DFT code", "known_error": "In our tests on 74 crystals, 83 quadrupole couplings of various elements lay typically 10% from the measured ones, and within 25% four times in five, though small ones can be far off."}, "notes": ["The gradients are for atoms at rest. Vzz is the tensor's principal value of largest size. A coupling is the size of eQVzz/h, for the isotope's tabulated quadrupole moment Q (Stone, IAEA, INDC(NDS)-0833, 2021). A site's number counts its element's sites in the structure's order.", "The gradient at Pd is what is left of large parts that cancel. In our repeats of gradients over 0.3 × 10²¹ V/m² that passed our other checks, our DFT code's and VASP's sizes differed by over a quarter at 3 of 36 sites of Pd and 12 of 55 of Pt."], "caution": "Some of these results are doubtful; see the notes after them.", "values": {"sites": {"Pd": {"Vzz_1e21_V_per_m2": 0.58, "asymmetry": 0.39, "isotope": "105Pd", "quadrupole_coupling_size_MHz": 9.2, "highest_NQR_line_MHz": 2.68}, "Cu": {"Vzz_1e21_V_per_m2": -1.39, "asymmetry": 0.28, "Vzz_axis": "along b (towards a neighbouring Pd)", "isotope": "63Cu", "quadrupole_coupling_size_MHz": 7.4, "highest_NQR_line_MHz": 3.75}, "Ag1": {"Vzz_1e21_V_per_m2": null}, "Ag2": {"Vzz_1e21_V_per_m2": null}, "Ag3": {"Vzz_1e21_V_per_m2": null}, "Ag4": {"Vzz_1e21_V_per_m2": -1.58, "asymmetry": 0.31}, "Ag5": {"Vzz_1e21_V_per_m2": -3.24, "asymmetry": 0.35}, "Ag6": {"Vzz_1e21_V_per_m2": null}, "Ag7": {"Vzz_1e21_V_per_m2": -1.74, "asymmetry": 0.39}}}, "structure": {"cell": {"a": 9.386, "b": 5.739, "c": 9.978}, "sites": [["Pd", "2a", 0, 0, 0], ["Cu", "2a", 0, 0, 0.5002], ["Ag", "2b", 0.5, 0, 0.1678], ["Ag", "2b", 0.5, 0, 0.6671], ["Ag", "4c", 0.2455, 0, 0.336], ["Ag", "4c", 0.2497, 0, 0.8348], ["Ag", "4d", 0, 0.2495, 0.7517], ["Ag", "4e", 0.5, 0.249, 0.4183], ["Ag", "8f", 0.2433, 0.2484, 0.5829]], "relaxed_in": "r²SCAN", "starting_structure": "a calculated one from the Alexandria database"}, "ground_state": {"method": "r²SCAN", "program": "our DFT code", "energy_above_hull_meV_per_atom": 30, "magnetic_order": "none"}, "notes_on_the_results": {"notes": ["In 10²¹ V/m², Vzz comes out as +0.97 (asymmetry 0.39) at Ag1, +0.18 (asymmetry 0.99) at Ag2, +0.29 (asymmetry 0.22) at Ag3 and +0.62 (asymmetry 0.51) at Ag6. That isn't given as a value, since it changes much with the k-points.", "By Löwdin's projections, Cu's d orbitals hold 9.85 electrons, and dxy + dx²−y² − (dxz + dyz)/2 − dz² is 0.00, with z along the axis of Vzz. These counts move charge from anions to cations, so they compare only between sites with like neighbours, and to about 0.03 electron. A positive imbalance makes Vzz more positive, but uneven p orbitals, which aren't counted, often outweigh it.", "At Pd, Ag4, Ag5 and Ag7, a coarser mesh of k-points may change the gradient by up to a quarter, or by 0.04 × 10²¹ V/m² where it is small.", "Where the asymmetry is near 1, Vzz's sign and axis say little."]}, "run_times": {"this_property": ["Our DFT code, r²SCAN single point with electric field gradients, 2 runs (16 atoms): 32 s (847 k-points) and 60 s (400 k-points) on 16 vCPUs.", "Our DFT code, r²SCAN single point (16 atoms, 864 k-points): 49 s on 16 vCPUs (AMD EPYC).", "Together these used 38 vCPU-minutes."]}}